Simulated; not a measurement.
{"formula": "NH4Fe(HPO3)2", "space_group": "P6_3mc", "property": "effective masses", "method": {"name": "r²SCAN+U+rVV10 without spin–orbit coupling or phonons, as the bare bands' conductivity masses, averaged over each edge's carriers at 300 K", "program": "The DFT code and BoltzTraP2 26.3.1"}, "notes": ["A carrier's mass is the harmonic mean over directions.", "The distance to the next band is the least at one k-point, among the states within 0.1 eV of the edge.", "The masses are averaged over magnetic domains.", "The moments are held in their order, which a real crystal may have lost at 300 K. Another order, even of nearly the same energy, can halve or double a heavy mass.", "Values are capped at 50 mₑ. A heavier mass is only rough, and the interpolation's noise can make it far too light.", "These masses can depend strongly on the U, and with the same U two codes differed by a quarter in one of our tests. Real carriers in such a crystal may hop as small polarons, which are left out.", "The remaining notes are on the crystal's structure and ground state.", "In our tests on oxides, the gap in r²SCAN with a U missed measured ones by 0.5 eV on average, and was about as often too wide as too narrow.", "r²SCAN+U+rVV10 can choose the wrong magnetic order, or give one to a crystal that really has none."], "caution": "Some of these results are doubtful; see the notes after them.", "values": {"electron_mass_mₑ": 7.0, "electron_masses_by_direction_mₑ": {"in the ab plane": 4.7, "along c": "over 50"}, "electron_density_of_states_mass_mₑ": 12, "effective_density_of_conduction_states_at_300_K_per_cm3": 1e+21, "distance_to_the_next_conduction_band_of_its_spin_eV": 0.0, "hole_mass_mₑ": 2.1, "hole_masses_by_direction_mₑ": {"in the ab plane": 1.4, "along c": "over 50"}, "hole_density_of_states_mass_mₑ": 4.0, "effective_density_of_valence_states_at_300_K_per_cm3": 2e+20, "distance_to_the_next_valence_band_of_its_spin_eV": 0.0}, "structure": {"cell": {"a": 5.338, "c": 12.665}, "sites": [["N", "2b", "1/3", "2/3", 0], ["H", "2a", 0, 0, 0.2393], ["H", "2b", "1/3", "2/3", 0.0807], ["H", "2b", "1/3", "2/3", 0.5599], ["H", "6c", 0.2295, 0.7705, 0.972], ["Fe", "2b", "1/3", "2/3", 0.2965], ["P", "2a", 0, 0, 0.3491], ["P", "2b", "1/3", "2/3", 0.6705], ["O", "6c", 0.1566, 0.8434, 0.3893], ["O", "6c", 0.4921, 0.5079, 0.703]], "relaxed_in": "r²SCAN+U+rVV10 (U = 2.5 eV on Fe)", "starting_structure": "a calculated one from the Materials Cloud three-dimensional crystals database, as copied in the data set Massive Atomic Diversity"}, "ground_state": {"method": "r²SCAN+U+rVV10", "program": "dft", "energy_above_hull_meV_per_atom": 37, "magnetic_order": "antiferromagnetic"}, "notes_on_the_results": {"notes": ["Electrons: 4.66 mₑ in the ab plane and 410 along c, with a harmonic mean of 6.96. Their density-of-states mass, with all bands and valleys, is 11.9 mₑ. At the edge's own wavevector, the next band of its spin lies 0.01 eV higher. Among the states within 0.1 eV of the edge, that vertical distance falls to zero.", "Holes: 1.37 mₑ in the ab plane and 1000 along c, with a harmonic mean of 2.06. Their density-of-states mass, with all bands and valleys, is 3.96 mₑ. At the edge's own wavevector, the next band of its spin lies 0.01 eV lower. Among the states within 0.1 eV of the edge, that vertical distance falls to zero.", "The magnetic cell is twice as large as the crystal's primitive cell. That folds the bands, so the next band can be the same one, brought from another wavevector."], "on_the_method": {"known_error": "We have no test on magnets or on bands as narrow as its electrons', whose masses depend strongly on the functional and the U, and whose real carriers often hop as small polarons."}}, "run_times": {"this_property": ["r²SCAN+U+rVV10 single point with band energies, 5 runs (64 atoms, 72 k-points, spin-polarised): from 1.8 min (bands at 26 k-points) to 10 min (bands at 320 k-points) on 16 vCPUs (AMD EPYC), summing to 26 min.", "BoltzTraP2, band interpolation and Boltzmann transport (64 atoms, 20 bands, 183 irreducible k-points): 6 s on 4 vCPUs (AMD EPYC).", "Together these used 6.9 vCPU-hours."]}}